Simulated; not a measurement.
{"formula": "BaCuBS3", "space_group": "C2/m", "property": "spin–orbit splittings at the band edges", "method": {"name": "r²SCAN with spin–orbit coupling", "program": "dft", "known_error": "In our tests on 11 semiconductors with no atom heavier than tellurium, r²SCAN's split-off energies were typically 5% under the measured ones (in Carrier and Wei, arXiv:cond-mat/0403409), while its gaps are usually too narrow, and its spin splittings have had only one test against measurement (Sakano et al., arXiv:1205.3005)."}, "notes": ["The bands, and so the gap, were made self-consistent with spin–orbit coupling, with no atom moved.", "The crystal has an inversion, which with time reversal keeps every level twofold, so no band's spins are split.", "Coordinates of k are in the reciprocal axes of the conventional cell.", "The remaining notes are on the crystal's structure and ground state.", "r²SCAN puts Cu's and Ag's filled d levels too high, so such a compound's gap is typically 0.6 to 1.1 eV too narrow, and can close."], "values": {"r²SCAN_gap_without_the_coupling_eV": 1.31, "r²SCAN_gap_with_the_coupling_eV": 1.31, "valence_top_at": "zone-boundary point k = (1, 0, −0.5)", "conduction_bottom_at": "near k = (0.29, 0, −0.17)", "valence_spin_splitting_meV": 0, "valence_spin_splitting_coefficient_α_eV_Å": 0, "conduction_spin_splitting_meV": 0, "conduction_spin_splitting_coefficient_α_eV_Å": 0}, "structure": {"cell": {"a": 11.604, "b": 6.554, "c": 7.666, "beta": 114.52}, "sites": [["Ba", "4i", 0.199, 0, 0.7163], ["Cu", "4g", 0, 0.2028, 0], ["B", "4i", 0.4609, 0, 0.2524], ["S", "4i", 0.2924, 0, 0.1748], ["S", "8j", 0.0528, 0.2594, 0.2999]], "relaxed_in": "r²SCAN", "starting_structure": "a calculated one from the Alexandria database"}, "ground_state": {"method": "r²SCAN", "program": "dft", "energy_above_hull_meV_per_atom": 44, "magnetic_order": "none"}, "notes_on_the_results": {"notes": ["Without the coupling, neither edge is a threefold level that lies clear of the other bands, so no split-off energy is given."]}, "run_times": {"this_property": ["r²SCAN+SOC single point with band energies (12 atoms, 36 k-points, with a search for the band edges over many further k-points): 14 s on 16 vCPUs (AMD EPYC)."]}}